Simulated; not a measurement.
{"formula": "Sr3Au3Zn8", "space_group": "C2/m", "property": "plasma frequency and Fermi velocity", "method": {"name": "r²SCAN", "program": "The DFT code and BoltzTraP2 26.3.1", "known_error": "In our tests on 28 metals, its plasma frequencies missed the measured ones by 13% in the median and were mostly too high, most of all in the magnets Fe and FeSn, at 1.7 and 2.6 times the measured."}, "notes": ["BoltzTraP2 interpolated the bands from 4591 irreducible k-points. The sums over the Fermi surface are at 300 K, without spin–orbit coupling. The plasma frequency is Drude's, unscreened. All electrons are taken to have one mean free path λ, which isn't calculated. Correlations that make electrons heavier are left out."], "structure": {"cell": {"a": 16.424, "b": 4.446, "c": 9.443, "beta": 125.09}, "sites": [["Sr", "2a", 0, 0, 0], ["Sr", "4i", 0.2978, 0, 0.2935], ["Au", "2c", 0, 0, 0.5], ["Au", "4i", 0.3448, 0, 0.9827], ["Zn", "4i", 0.1294, 0, 0.4159], ["Zn", "4i", 0.1291, 0, 0.8434], ["Zn", "4i", 0.3334, 0, 0.6808], ["Zn", "4i", 0.4949, 0, 0.6894]], "relaxed_in": "r²SCAN", "starting_structure": "a calculated one from the Alexandria database"}, "values": {"plasma_frequency_eV": 4.32, "rms_fermi_velocity_1e5_m_per_s": 5.95, "resistivity_times_mean_free_path_1e-16_ohm_m2": 17.0, "lowest_plasma_frequency_eV": 3.77, "highest_plasma_frequency_eV": 5.07, "resistivity_times_mean_free_path_along_best_axis_1e-16_ohm_m2": 12.3, "resistivity_times_mean_free_path_along_worst_axis_1e-16_ohm_m2": 22.1}, "ground_state": {"method": "r²SCAN", "program": "dft", "energy_above_hull_meV_per_atom": 49, "magnetic_order": "none"}, "notes_on_the_results": {"notes": ["The plasma frequency is 5.07 eV along b, 4.00 at 4° from the normal to the ab plane and 3.77 at 4° from a, with a root mean square of 4.32. On their own k-mesh, these sums have 0.41 states per eV and atom at the Fermi level.", "The resistivity times λ is 12.3 × 10⁻¹⁶ Ω m² along b, 20.0 at 4° from the normal to the ab plane and 22.1 at 4° from a, with a harmonic mean of 17.0."]}, "run_times": {"this_property": ["r²SCAN single point with band energies, 13 runs (14 atoms, 189 k-points): from 13 s (bands at 85 k-points) to 72 s (bands at 1,147 k-points) on 16 vCPUs (AMD EPYC), summing to 9.4 min.", "BoltzTraP2, band interpolation and Boltzmann transport, 4 runs (14 atoms, 8 bands): from 4 s (85 irreducible k-points) to 12 s (1,566 irreducible k-points) on 4 vCPUs (AMD EPYC), summing to 26 s.", "BoltzTraP2, band interpolation and Boltzmann transport (14 atoms, 8 bands, 4,591 irreducible k-points): 49 s on 32 vCPUs (Intel Xeon).", "Together these used 3.0 vCPU-hours."]}}